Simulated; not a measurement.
{"formula": "RbNa2PSe4", "space_group": "P-42_1c", "property": "electric field gradients and quadrupole couplings", "method": {"name": "r²SCAN+rVV10", "program": "dft", "known_error": "In our tests on 74 crystals, 83 quadrupole couplings of various elements lay typically 10% from the measured ones, and within 25% four times in five, though small ones can be far off."}, "notes": ["The gradients are for atoms at rest. Vzz is the tensor's principal value of largest size. A coupling is the size of eQVzz/h, for the isotope's tabulated quadrupole moment Q (Stone, IAEA, INDC(NDS)-0833, 2021).", "The remaining notes are on the crystal's structure and ground state.", "The gap in r²SCAN+rVV10 is typically 20 to 30% too narrow, by our tests."], "values": {"sites": {"Rb": {"Vzz_1e21_V_per_m2": -2.88, "asymmetry": 0.0, "isotope": "87Rb", "quadrupole_coupling_size_MHz": 9.28, "highest_NQR_line_MHz": 4.64}, "Na": {"Vzz_1e21_V_per_m2": -0.94, "asymmetry": 0.21, "Vzz_axis": "at right angles to c (towards a neighbouring Se)", "isotope": "23Na", "quadrupole_coupling_size_MHz": 2.38, "highest_NQR_line_MHz": 1.2}, "P": {"Vzz_1e21_V_per_m2": 0.197, "asymmetry": 0.0}, "Se": {"Vzz_1e21_V_per_m2": 48.6, "asymmetry": 0.06}}}, "structure": {"cell": {"a": 7.196, "c": 8.264}, "sites": [["Rb", "2a", 0, 0, 0], ["Na", "4d", 0, 0.5, 0.1121], ["P", "2b", 0, 0, 0.5], ["Se", "8e", 0.1518, 0.208, 0.3527]], "relaxed_in": "r²SCAN+rVV10", "starting_structure": "a calculated one, made by putting other elements into a structure from the Materials Project or the Crystallography Open Database and relaxing it with the learned potential PET-OMat"}, "ground_state": {"method": "r²SCAN+rVV10", "program": "dft", "energy_above_hull_meV_per_atom": 0, "magnetic_order": "none"}, "run_times": {"this_property": ["r²SCAN+rVV10 single point with electric field gradients (16 atoms, 96 k-points): 64 s on 4 vCPUs (Intel Xeon)."]}}